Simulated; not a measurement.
{"material": "NiAl(110) on Ta-ended Ta₂B(001) (CuAl₂ structure)", "family": "metal films on borides", "design": {"metal": "NiAl(110)", "substrate": "Ta2B(001):Ta"}, "interface": "NiAl(110) on Ta-ended Ta₂B(001) (CuAl₂ structure)", "metal_structure": "caesium chloride", "model": "A clean film on a clean face, at 0 K. It is strained to a common cell with at least six of its atoms to a layer, and never to a smaller one or a multiple of that, even where the two lattices match, so it usually meets the face at many different sites. The work of adhesion is the work to part them, or twice the metal's surface energy if that is less. The contact angle follows from it by the Young–Dupré equation.", "method": "r²SCAN+rVV10 with PAW at 450 eV, in the DFT code. The learned potential PET-MAD searched for the face's reconstruction and the film's placing, and DFT relaxed the lowest that it found, with the ceramic's lower half held and the film's outer layers rigid. There is no dipole correction. Each material's crystal and surface energy, and an insulator's band edges, were calculated once beforehand, and aren't among this design's timed runs.", "check_against_measurements": {"summary": "The work of adhesion was compared with published wetting, mostly read at second hand (Samsonov 1973, Passerone 2006 and 2007, and others). Nearly all is of liquid drops, whose works were divided by 0.78, the median ratio of the liquids' measured tensions to the calculated surface energies. On 18 pairs, changes were 1.21 J/m² off, against 1.36 for predicting none. All 18 were calculated to wet fully, though 13 were measured at over 90°, perhaps on oxidised faces. Each value is then twice the metal's surface energy, whatever the substrate. With one disputed pair, Cu on TiB₂, the method is no better than predicting no change. The height is unchecked. Those pairs are all on TiB₂, ZrB₂ and HfB₂, so the other borides are unchecked, as are films of Sb, Bi and compounds.", "properties": {"work of adhesion": {"bar": "missed, with an error in a change of 1.21 J/m² where at most 0.45 was allowed, and 55% of signs right where 80% were needed", "least_change_taken_as_resolved": "1.3 J/m²"}}}, "warnings": ["This face's ending names its highest atoms, or an ionic crystal's highest cation, which needn't make up its whole outer plane.", "The film is perfectly ordered, and none of its elements is let gather at a face. Its contact angle is only formal."], "work_of_adhesion_J_per_m2": 3.88, "work_to_part_J_per_m2": 3.88, "work_to_part_before_sides_relax_J_per_m2": 4.23, "work_to_part_by_PET_MAD_J_per_m2": 3.44, "contact_angle_degrees": 19, "metal_surface_energy_J_per_m2": 2.0, "ceramic_surface_energy_mean_of_both_faces_J_per_m2": 3.34, "first_layer_above_highest_ceramic_atom_angstrom": 2.29, "first_layer_to_nearest_ceramic_atom": {"Al–Ta": {"least_angstrom": 2.72, "mean_angstrom": 2.79}, "Al–B": {"least_angstrom": 3.31, "mean_angstrom": 3.87}, "Ni–Ta": {"least_angstrom": 2.52, "mean_angstrom": 2.59}, "Ni–B": {"least_angstrom": 3.89, "mean_angstrom": 4.0}}, "in_the_top_angstrom_of_a_cell_of_the_bare_face": "4 Ta", "area_angstrom2": 66.7, "film_principal_strains": [0.0106, -0.0472], "angle_as_laid_between_film_shortest_in_plane_bond_and_face_shortest_repeat_degrees": 36.9, "k_mesh": [5, 2, 1], "crystals": ["Ta₂B is indexed in I4/mcm, with a = 5.775 Å, c = 4.853 Å, as DFT relaxed it. It started from the Crystallography Open Database's entry 1511330, which PET-MAD relaxed first.", "NiAl is indexed in Pm-3m, with a = 2.857 Å, as DFT relaxed it. It started from the Crystallography Open Database's entry 9008802, which PET-MAD relaxed first."], "structure_relaxed_by_PET_MAD": {"cell_angstrom": [[5.775, 0.0, 0.0], [0.0, 11.55, 0.0], [0.0, 0.0, 27.393]], "elements": ["Ta", "Ta", "Ta", "Ta", "Ta", "Ta", "Ta", "Ta", "B", "B", "B", "B", "Ta", "Ta", "Ta", "Ta", "Ta", "Ta", "Ta", "Ta", "B", "B", "B", "B", "Ta", "Ta", "Ta", "Ta", "Ta", "Ta", "Ta", "Ta", "B", "B", "B", "B", "Ta", "Ta", "Ta", "Ta", "Ta", "Ta", "Ta", "Ta", "B", "B", "B", "B", "Al", "Al", "Al", "Al", "Al", "Al", "Ni", "Ni", "Ni", "Ni", "Ni", "Ni", "Al", "Al", "Al", "Al", "Al", "Al", "Ni", "Ni", "Ni", "Ni", "Ni", "Ni", "Al", "Al", "Al", "Al", "Al", "Al", "Ni", "Ni", "Ni", "Ni", "Ni", "Ni", "Al", "Al", "Al", "Al", "Al", "Al", "Ni", "Ni", "Ni", "Ni", "Ni", "Ni"], "positions_angstrom": [[4.764, 9.674, 13.428], [4.675, 3.839, 13.49], [0.912, 7.653, 13.478], [1.178, 1.918, 13.454], [1.817, 10.604, 13.519], [1.854, 4.758, 13.411], [3.806, 6.739, 13.483], [4.045, 0.986, 13.438], [2.851, 8.66, 12.296], [2.913, 2.885, 12.172], [0.029, 11.544, 12.197], [-0.043, 5.766, 12.256], [1.901, 6.744, 11.038], [1.945, 0.96, 11.01], [4.785, 7.698, 11.041], [4.836, 1.92, 11.006], [3.848, 10.574, 11.023], [3.848, 4.814, 11.022], [0.972, 9.623, 11.036], [0.954, 3.856, 11.013], [0.009, -0.011, 9.862], [-0.008, 5.781, 9.849], [2.88, 8.657, 9.838], [2.894, 2.888, 9.868], [4.812, 9.626, 8.572], [4.812, 3.85, 8.572], [0.963, 7.7, 8.572], [0.963, 1.925, 8.572], [1.925, 10.588, 8.572], [1.925, 4.812, 8.572], [3.85, 6.738, 8.572], [3.85, 0.963, 8.572], [2.888, 8.663, 7.351], [2.888, 2.888, 7.351], [5.775, 11.55, 7.35], [5.775, 5.775, 7.35], [1.92, 6.743, 6.147], [1.92, 0.968, 6.147], [4.807, 7.695, 6.148], [4.807, 1.92, 6.148], [3.855, 10.583, 6.148], [3.855, 4.808, 6.148], [0.967, 9.63, 6.148], [0.967, 3.854, 6.148], [5.775, 11.55, 5.5], [5.775, 5.774, 5.5], [2.887, 8.663, 5.5], [2.887, 2.888, 5.5], [5.822, 16.842, 15.655], [5.761, 12.826, 15.835], [5.989, 20.661, 15.802], [8.888, 16.716, 15.787], [8.632, 12.96, 15.837], [8.703, 20.535, 15.627], [7.425, 18.56, 15.841], [7.177, 14.88, 15.764], [7.313, 11.046, 15.982], [4.541, 18.824, 15.855], [4.437, 14.74, 15.919], [4.278, 10.946, 15.773], [5.904, 18.679, 17.852], [5.872, 14.832, 17.864], [5.825, 10.969, 17.867], [8.791, 18.674, 17.848], [8.721, 14.835, 17.848], [8.762, 10.973, 17.879], [7.32, 16.75, 17.811], [7.278, 12.898, 17.872], [7.339, 20.605, 17.847], [4.45, 16.744, 17.841], [4.39, 12.909, 17.864], [4.426, 20.607, 17.82], [5.866, 16.75, 19.873], [5.866, 12.9, 19.873], [5.866, 20.6, 19.873], [8.754, 16.75, 19.873], [8.754, 12.9, 19.873], [8.754, 20.6, 19.873], [7.31, 18.675, 19.873], [7.31, 14.825, 19.873], [7.31, 10.975, 19.873], [4.422, 18.675, 19.873], [4.422, 14.825, 19.873], [4.422, 10.975, 19.873], [5.866, 18.675, 21.893], [5.866, 14.825, 21.893], [5.866, 10.975, 21.893], [8.754, 18.675, 21.893], [8.754, 14.825, 21.893], [8.754, 10.975, 21.893], [7.31, 16.75, 21.893], [7.31, 12.9, 21.893], [7.31, 20.6, 21.893], [4.422, 16.75, 21.893], [4.422, 12.9, 21.893], [4.422, 20.6, 21.893]]}, "structure_relaxed_by_DFT": {"cell_angstrom": [[5.775, 0.0, 0.0], [0.0, 11.55, 0.0], [0.0, 0.0, 27.393]], "elements": ["Ta", "Ta", "Ta", "Ta", "Ta", "Ta", "Ta", "Ta", "B", "B", "B", "B", "Ta", "Ta", "Ta", "Ta", "Ta", "Ta", "Ta", "Ta", "B", "B", "B", "B", "Ta", "Ta", "Ta", "Ta", "Ta", "Ta", "Ta", "Ta", "B", "B", "B", "B", "Ta", "Ta", "Ta", "Ta", "Ta", "Ta", "Ta", "Ta", "B", "B", "B", "B", "Al", "Al", "Al", "Al", "Al", "Al", "Ni", "Ni", "Ni", "Ni", "Ni", "Ni", "Al", "Al", "Al", "Al", "Al", "Al", "Ni", "Ni", "Ni", "Ni", "Ni", "Ni", "Al", "Al", "Al", "Al", "Al", "Al", "Ni", "Ni", "Ni", "Ni", "Ni", "Ni", "Al", "Al", "Al", "Al", "Al", "Al", "Ni", "Ni", "Ni", "Ni", "Ni", "Ni"], "positions_angstrom": [[4.799, 9.688, 13.377], [4.7, 3.806, 13.42], [0.921, 7.686, 13.423], [1.168, 1.968, 13.373], [1.858, 10.66, 13.464], [1.885, 4.77, 13.351], [3.814, 6.725, 13.432], [4.03, 0.971, 13.355], [2.861, 8.675, 12.302], [2.918, 2.896, 12.114], [0.04, 11.554, 12.157], [-0.033, 5.773, 12.254], [1.925, 6.745, 10.991], [1.95, 0.946, 10.958], [4.809, 7.712, 10.995], [4.844, 1.941, 10.951], [3.841, 10.582, 10.979], [3.855, 4.841, 10.975], [0.976, 9.611, 10.995], [0.945, 3.86, 10.965], [0.008, -0.01, 9.832], [0.001, 5.793, 9.784], [2.889, 8.657, 9.771], [2.894, 2.895, 9.848], [4.812, 9.626, 8.572], [4.812, 3.85, 8.572], [0.963, 7.7, 8.572], [0.963, 1.925, 8.572], [1.925, 10.588, 8.572], [1.925, 4.812, 8.572], [3.85, 6.738, 8.572], [3.85, 0.963, 8.572], [2.888, 8.663, 7.351], [2.888, 2.888, 7.351], [5.775, 11.55, 7.35], [5.775, 5.775, 7.35], [1.92, 6.743, 6.147], [1.92, 0.968, 6.147], [4.807, 7.695, 6.148], [4.807, 1.92, 6.148], [3.855, 10.583, 6.148], [3.855, 4.808, 6.148], [0.967, 9.63, 6.148], [0.967, 3.854, 6.148], [5.775, 11.55, 5.5], [5.775, 5.774, 5.5], [2.887, 8.663, 5.5], [2.887, 2.888, 5.5], [5.827, 16.817, 15.633], [5.753, 12.829, 15.764], [5.96, 20.613, 15.77], [8.881, 16.726, 15.747], [8.6, 12.906, 15.763], [8.704, 20.538, 15.601], [7.412, 18.559, 15.774], [7.204, 14.876, 15.681], [7.262, 10.994, 15.945], [4.508, 18.785, 15.818], [4.386, 14.724, 15.842], [4.289, 10.937, 15.706], [5.896, 18.67, 17.793], [5.854, 14.822, 17.786], [5.802, 10.964, 17.816], [8.774, 18.665, 17.79], [8.708, 14.822, 17.788], [8.746, 10.965, 17.814], [7.305, 16.736, 17.75], [7.258, 12.894, 17.796], [7.327, 20.599, 17.8], [4.443, 16.732, 17.784], [4.372, 12.897, 17.784], [4.408, 20.597, 17.765], [5.854, 16.746, 19.815], [5.854, 12.896, 19.815], [5.854, 20.596, 19.815], [8.741, 16.746, 19.815], [8.741, 12.896, 19.815], [8.741, 20.596, 19.815], [7.297, 18.671, 19.815], [7.297, 14.821, 19.815], [7.297, 10.971, 19.815], [4.41, 18.671, 19.815], [4.41, 14.821, 19.815], [4.41, 10.971, 19.815], [5.854, 18.671, 21.836], [5.854, 14.821, 21.836], [5.854, 10.971, 21.836], [8.741, 18.671, 21.836], [8.741, 14.821, 21.836], [8.741, 10.971, 21.836], [7.297, 16.746, 21.836], [7.297, 12.896, 21.836], [7.297, 20.596, 21.836], [4.41, 16.746, 21.836], [4.41, 12.896, 21.836], [4.41, 20.596, 21.836]]}, "run_times": ["search of a film's placings with PET-MAD (96 atoms): 72 s on 16 vCPUs (AMD EPYC).", "r²SCAN+rVV10 relaxation of a slab, 5 runs (48 to 96 atoms): 38 to 104 s each on 16 vCPUs (AMD EPYC, Intel Xeon)."]}